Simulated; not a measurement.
{"formula": "SrBi2O6", "space_group": "P-31m", "property": "electric field gradients and quadrupole couplings", "method": {"name": "r²SCAN", "program": "dft", "known_error": "In our tests on 74 crystals, 83 quadrupole couplings of various elements lay typically 10% from the measured ones, and within 25% four times in five, though small ones can be far off."}, "notes": ["The gradients are for atoms at rest. Vzz is the tensor's principal value of largest size. A coupling is the size of eQVzz/h, for the isotope's tabulated quadrupole moment Q (Stone, IAEA, INDC(NDS)-0833, 2021, and for Bi arXiv:2503.19488). The gradients are calculated with harder PAW data than usual, which can change the gradients at elements other than Bi by about a tenth.", "Spin–orbit coupling is left out, which can move the gradients at and beside Bi. In our tests it moved some heavy elements' by next to nothing, and Bi's in Bi₂Se₃ by over half.", "The remaining notes are on the crystal's structure and ground state.", "The gap in r²SCAN is typically 20 to 30% too narrow, by our tests."], "caution": "The crystal's structure or ground state is in some doubt; see the notes after the results.", "structure": {"cell": {"a": 5.571, "c": 5.368}, "sites": [["Sr", "1a", 0, 0, 0], ["Bi", "2d", "1/3", "2/3", 0.5], ["O", "6k", 0.3707, 0, 0.283]], "relaxed_in": "r²SCAN", "starting_structure": "a measured one from the Crystallography Open Database"}, "values": {"sites": {"Sr": {"Vzz_1e21_V_per_m2": -1.76, "asymmetry": 0.0, "isotope": "87Sr", "quadrupole_coupling_size_MHz": 13.0, "highest_NQR_line_MHz": 2.17}, "Bi": {"Vzz_1e21_V_per_m2": 11.6, "asymmetry": 0.0, "Vzz_axis": "along c", "isotope": "209Bi", "quadrupole_coupling_size_MHz": 118, "highest_NQR_line_MHz": 19.6}, "O": {"Vzz_1e21_V_per_m2": -10.5, "asymmetry": 0.75, "isotope": "17O", "quadrupole_coupling_size_MHz": 6.51, "highest_NQR_line_MHz": 1.8}}}, "ground_state": {"method": "r²SCAN", "program": "dft", "energy_above_hull_meV_per_atom": 21, "magnetic_order": "none"}, "notes_on_the_results": {"notes": ["By Löwdin's projections, Bi's p orbital along the axis of Vzz holds 0.54 electrons, and the two across it 0.56 each on average. These counts move charge from anions to cations, so they compare only between sites with like neighbours, and to about 0.03 electron. So small an imbalance says little about the gradient.", "The remaining notes are on the crystal's structure and ground state.", "Learned potentials relaxed some other structures of this formula and put them higher, and DFT didn't calculate them, so one may still be lower."]}, "run_times": {"this_property": ["r²SCAN single point with electric field gradients (9 atoms, 7×7×7 k-mesh, 800 eV cutoff): 12 s on 4 vCPUs (AMD EPYC).", "r²SCAN single point (9 atoms, 7×7×7 k-mesh): 6 s on 4 vCPUs (AMD EPYC).", "Together these used 72 vCPU-seconds."]}}